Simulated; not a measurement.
{"formula": "SrTiO3", "space_group": "Pm-3m", "property": "point defect", "of": {"defect": "La on Sr's site"}, "method": {"name": "HSE06 supercell at one k-point, with the atoms relaxed from where r²SCAN left them after a search in PBEsol, and corrected for its size, with r²SCAN's changes of energy in a larger supercell of 130 atoms", "program": "VASP 6.6.1, with our DFT code for the band gap and the permittivities, and pydefect 0.10.1 for the correction", "known_error": "Twenty donors' levels were 0.13 eV from measured ones on average, but the eight deeper than 0.1 eV were 0.3 off and the worst 1.2; those tests had no larger supercell and no relaxation in the hybrid."}, "notes": ["Charges from +1 to −1 were calculated, in a supercell of 60 atoms whose images lie 9.6 Å apart. There, at one mean-value k-point, away from Γ, VASP relaxed eight defect structures with PBEsol, and then, with r²SCAN, the best at each charge that the defect held. A relaxation stops, often at its first step in the second functional, once it is predicted to gain under 4 meV more in the first or 8 meV in the second, and that gain is counted. One that runs out of steps may have up to 50 meV left. The size correction (after Kumagai and Oba) uses a static permittivity taken as over 200. In our DFT code's perturbation theory with r²SCAN a polar vibration is imaginary, at 87i cm⁻¹, so the crystal has no static permittivity of its own, and that vibration is taken as real and very soft.", "Where La has a partly filled d or f shell, its levels are less sure, since its starting structures and spins are r²SCAN's, and a hybrid too can misplace such a shell.", "A DX centre isn't ruled out, since the search has missed that deep state of charge −1 in other such donors. Only the nearest neighbours are listed, so longer bonds may be left out.", "A shallow level's depth isn't the hybrid's own, since the model takes its mass and permittivity from the study in r²SCAN. In such a compound of Ti, HSE06's gap may be too wide as well as too narrow, and the levels' depths err with it.", "The remaining notes are on the crystal's structure and ground state.", "The gap in r²SCAN is typically 20 to 30% too narrow, by our tests."], "caution": "Some of these results are doubtful; see the notes after them.", "structure": {"cell": {"a": 3.907}, "sites": [["Sr", "1a", 0, 0, 0], ["Ti", "1b", 0.5, 0.5, 0.5], ["O", "3c", 0, 0.5, 0.5]], "relaxed_in": "r²SCAN", "starting_structure": "a measured one from the Crystallography Open Database"}, "values": {"host_band_gap_eV": 3.34, "stable_charges": [1, 0], "further_charges_may_be_stable": true, "transition_levels": [{"charges": "+1/0", "above_valence_band_eV": 3.34, "below_conduction_band_eV": 0.0, "kind": "shallow donor"}]}, "ground_state": {"method": "r²SCAN", "program": "our DFT code", "energy_above_hull_meV_per_atom": 0, "magnetic_order": "none"}, "notes_on_the_results": {"notes": ["The perfect crystal gains by a distortion that a defect or a carrier set off in another calculation, so it is probably unstable at 0 K, and these numbers are for the undistorted form.", "VASP then relaxed the perfect cell and two of the defect's structures in HSE06, on the same lattice. The perfect cell's atoms hardly moved. The valence-band top is the perfect cell's highest level, moved by r²SCAN's step from its k-point to the true top, and the gap of 3.3 eV is HSE06's by our DFT code.", "With r²SCAN, VASP also relaxed the states that are stable or nearly so in a larger supercell, of 130 atoms whose images lie 12.4 Å apart, and corrected them likewise. That changed their energies by +0.02 eV at +1. HSE06 wasn't run in that cell, and its energies at those charges are given the same changes.", "As the Fermi level rises through the gap, the defect's charge goes from +1 to 0. (+1/0) is shallow: no deeper state of its electron was found, and a hydrogen-like model with a calculated band mass of 0.9 free-electron masses binds it by under 0.01 eV. No negative state was found to be stable in the gap.", "Counting from the valence-band top, the study from r²SCAN's energies, in the same gap, has (+1/0) shallow, under 0.01 eV from the conduction-band bottom by a hydrogen-like model.", "At a charge of +1, it has 12 O at 2.68 to 2.74 Å, where Sr had 12 O at 2.76 Å.", "In HSE06 some of the charge is in a band at a charge of 0, so that state is left out.", "The defect's own relaxation in HSE06 gained 0.00 eV at +1.", "These further numbers aren't settled. A state at a charge of 0 isn't counted, since some of the charge is in a band. If it is counted, then by HSE06's own states, at +1 and 0, (+1/0) lies 0.13 eV inside the conduction band. The energy of so spread an electron depends on the cell. At its one k-point, the perfect crystal's lowest empty level lies 0.37 eV above the conduction-band bottom, and the electron gains up to 0.18 eV by exchange with itself."]}, "run_times": {"this_property": ["Our DFT code, r²SCAN single point (5 atoms, 128 k-points): 6 s on 4 vCPUs (Intel Xeon Platinum 8259CL).", "Our DFT code, HSE06 single point (5 atoms, 128 k-points): 5 s on 16 vCPUs (AMD EPYC).", "Our DFT code, r²SCAN single point with band energies (5 atoms, 500 k-points, bands at 4 k-points): 4 s on 4 vCPUs (AMD EPYC).", "Our DFT code, r²SCAN DFPT Γ-point phonons, permittivity and Born charges with their ground state (5 atoms, 256 k-points, 256-point k-mesh for the density and further k-points of its own for the field's response): 16 s on 4 vCPUs (Intel Xeon 6975P-C).", "pydefect, finite-size charge corrections, 10 runs: 2 to 3 s each on 4 vCPUs (AMD EPYC), summing to 25 s.", "Its runs, timed or not, include those on the perfect crystal, and the semilocal search for the defect's structures."]}}